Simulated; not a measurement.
{"formula": "NaBiCoF6", "space_group": "P-31c", "property": "Bader charges", "method": {"name": "r²SCAN+U (U = 2.3 eV on Co), with Bader's analysis of the density", "program": "our DFT code", "known_error": "In our tests on over 100 crystals, our DFT code's and VASP's mean charges of an element differed by 0.01 e in the median, and by about 0.3 e at most, in perchlorates, where our DFT code's match a calculation with all the electrons."}, "notes": ["A Bader charge is not an oxidation state: in a salt it's usually smaller, and in an alloy it also counts how the atoms share the space.", "Our own script averages the atoms' charges, and gives any maximum of the density on a bond between two like atoms of a non-metal or metalloid to those atoms.", "The values leave out spin–orbit coupling.", "The remaining notes are on the crystal's structure and ground state.", "In our tests on five chlorides and bromides, the gap in r²SCAN with a U was up to 1.5 eV too narrow. We have tested no fluoride, whose gap may be several eV too narrow.", "With spin–orbit coupling a gap in r²SCAN+U is usually too narrow, so it needn't be nearer the real one than the gap without.", "r²SCAN+U can choose the wrong magnetic order, or give one to a crystal that really has none."], "caution": "The crystal's structure or ground state is in some doubt; see the notes after the results.", "structure": {"cell": {"a": 5.501, "c": 9.769}, "sites": [["Na", "2c", "1/3", "2/3", 0.25], ["Bi", "2b", 0, 0, 0], ["Co", "2d", "2/3", "1/3", 0.25], ["F", "12i", 0.0282, 0.354, 0.6335]], "relaxed_in": "r²SCAN+U (U = 2.3 eV on Co)", "starting_structure": "a calculated one from the Alexandria database"}, "values": {"mean_charges_e": {"Na": 0.9, "Bi": 2.28, "Co": 1.55, "F": -0.79}, "mean_basin_volumes_Å3": {"Na": 7.7, "Bi": 17.8, "Co": 9.2, "F": 15.5}}, "ground_state": {"method": "r²SCAN+U", "program": "our DFT code", "energy_above_hull_meV_per_atom": 43, "magnetic_order": "antiferromagnetic"}, "notes_on_the_results": {"notes": ["The remaining notes are on the crystal's structure and ground state.", "The ground state's band edges weren't searched for again with spin–orbit coupling, so its gap with that may be too wide."]}, "run_times": {"this_property": ["Our DFT code, r²SCAN+U single point with Bader charges (36 atoms, 96 k-points, spin-polarised): 2.2 min on 16 vCPUs (Intel Xeon)."]}}